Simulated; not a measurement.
{"formula": "NbGaAl", "space_group": "Cmcm", "property": "electric field gradients and quadrupole couplings", "method": {"name": "r²SCAN", "program": "dft", "known_error": "In our tests on 74 crystals, 83 quadrupole couplings of various elements lay typically 10% from the measured ones, and within 25% four times in five, though small ones can be far off."}, "notes": ["The gradients are for atoms at rest. Vzz is the tensor's principal value of largest size. A coupling is the size of eQVzz/h, for the isotope's tabulated quadrupole moment Q (Stone, IAEA, INDC(NDS)-0833, 2021)."], "caution": "Some of these results are doubtful; see the notes after them.", "values": {"sites": {"Nb": {"Vzz_1e21_V_per_m2": -7.02, "asymmetry": 0.81, "isotope": "93Nb", "quadrupole_coupling_size_MHz": 54.3, "highest_NQR_line_MHz": 8.56}, "Ga": {"Vzz_1e21_V_per_m2": 8.0, "asymmetry": 0.56, "isotope": "69Ga", "quadrupole_coupling_size_MHz": 33.1, "highest_NQR_line_MHz": 17.4}, "Al": {"Vzz_1e21_V_per_m2": 0.29, "asymmetry": 0.62, "Vzz_axis": "along c", "isotope": "27Al", "quadrupole_coupling_size_MHz": 1.01, "highest_NQR_line_MHz": 0.285}}}, "structure": {"cell": {"a": 3.851, "b": 13.502, "c": 3.744}, "sites": [["Nb", "4c", 0, 0.0889, 0.25], ["Ga", "4c", 0, 0.4259, 0.25], ["Al", "4c", 0, 0.7503, 0.25]], "relaxed_in": "r²SCAN", "starting_structure": "a calculated one from the Alexandria database"}, "ground_state": {"method": "r²SCAN", "program": "dft", "energy_above_hull_meV_per_atom": 74, "magnetic_order": "none"}, "notes_on_the_results": {"notes": ["At Al, a coarser mesh of k-points changes the gradient by 5%.", "By Löwdin's projections, Al's p orbital along the axis of Vzz holds 0.69 electrons, and the two across it 0.73 each on average. These counts move charge from anions to cations, so they compare only between sites with like neighbours, and to about 0.03 electron. In our tests an imbalance of under 0.2 electron followed the gradient poorly.", "At Nb and Ga, a coarser mesh of k-points may change the gradient by up to a quarter, or by 0.04 × 10²¹ V/m² where it is small.", "Where the asymmetry is near 1, Vzz's sign and axis say little."]}, "run_times": {"this_property": ["r²SCAN single point with electric field gradients (6 atoms, 4,116 k-points): 8 s on 16 vCPUs (AMD EPYC).", "r²SCAN single point with electric field gradients (6 atoms, 1,944 k-points): 23 s on 4 vCPUs (AMD EPYC).", "r²SCAN single point (6 atoms, 972 k-points): 16 s on 4 vCPUs (AMD EPYC).", "Together these used 4.7 vCPU-minutes."]}}